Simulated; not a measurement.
{"formula": "KLi2Bi3Se6", "space_group": "C2/m", "property": "orbital make-up of the electronic states", "method": {"name": "r²SCAN+rVV10, with Löwdin's projections of the states", "program": "our DFT code", "known_error": "In our tests on 61 crystals, our DFT code and VASP agreed within 0.05 eV on a centre and 1 point on a share nine times in ten, but another choice of orbitals often changes a share by 10 to 60% of itself, and typically moves a centre by 0.1 eV, or by 0.3 for an early metal's d and 0.7 for a metal's p."}, "notes": ["Our DFT code projects the states on free atoms' orbitals, made orthogonal by Löwdin's method, and our own script averages over energy, so counts and shares are approximate.", "A shell's centre is the mean energy of the middle 80% of its filled states, over all its element's atoms, and its marks are the means around their 10% and 90% points. Its count includes its share of the bonds, so a formally empty shell has one too.", "Energies are from the valence-band top, and states are counted down to −17 eV. A shell may have gaps between its marks, so its centre is a mean and needn't be a level. Weight in a distant band can pull a mark far out, and the centre too.", "The shares of the highest filled and the lowest empty state are means over any states that are degenerate with them. Those within 0.3 eV can differ, since a flatter band nearby can outweigh that state.", "The rest of the states lies in shells that aren't named, such as most elements' outer s, or in no orbital, as between the atoms. Most metals' empty p shells aren't projected on, so their neighbours' counts and shares take in part of that weight.", "These states are calculated without spin–orbit coupling, which would split Bi 6p and Se 4p.", "The remaining notes are on the crystal's structure and ground state.", "Without spin–orbit coupling, the gap in r²SCAN+rVV10 of a compound of Pb, Bi or Po can be far wider than the real one, as it is in PbTe and Bi₂Te₃.", "With spin–orbit coupling a gap in r²SCAN+rVV10 is usually too narrow, so it needn't be nearer the real one than the gap without."], "structure": {"cell": {"a": 18.044, "b": 4.182, "c": 8.623, "beta": 102.98}, "sites": [["K", "2a", 0, 0, 0], ["Li", "4i", 0.3345, 0, 0.6975], ["Bi", "2c", 0, 0, 0.5], ["Bi", "4i", 0.3336, 0, 0.1713], ["Se", "4i", 0.1699, 0, 0.5992], ["Se", "4i", 0.1758, 0, 0.0979], ["Se", "4i", 0.4876, 0, 0.726]], "relaxed_in": "r²SCAN+rVV10", "starting_structure": "a calculated one from the Alexandria database"}, "values": {"filled_shells": {"K 3p": {"electrons_per_atom": 6.0, "centre_eV": -13.1, "lower_mark_eV": -13.4, "upper_mark_eV": -12.3}, "Bi 6s": {"electrons_per_atom": 2.0, "centre_eV": -9.97, "lower_mark_eV": -13.2, "upper_mark_eV": -3.3}, "Bi 6p": {"electrons_per_atom": 2.3, "centre_eV": null, "lower_mark_eV": null, "upper_mark_eV": -1.9}, "Se 4p": {"electrons_per_atom": 4.8, "centre_eV": -1.83, "lower_mark_eV": -4.0, "upper_mark_eV": -0.5}}, "shares_within_0.3_eV_of_the_valence_band_top_percent": {"Se 4p": 85, "Bi 6s": 11, "Bi 6p": 1, "the rest": 2}, "shares_within_0.3_eV_of_the_conduction_band_bottom_percent": {"Bi 6p": 62, "Se 4p": 13, "Bi 6s": 1, "the rest": 24}, "shares_of_the_highest_filled_state_percent": {"Se 4p": 86, "Bi 6s": 11, "the rest": 2}, "shares_of_the_lowest_empty_state_percent": {"Bi 6p": 65, "Se 4p": 4, "Bi 6s": 1, "the rest": 30}}, "ground_state": {"method": "r²SCAN+rVV10", "program": "our DFT code", "energy_above_hull_meV_per_atom": 32, "magnetic_order": "none"}, "notes_on_the_results": {"notes": ["Part of Bi 6p lies far down, among the s bands, which pull its lower mark down to −10.3 eV, and can pull its centre too, which comes out at −3.63 eV, so neither is given as a value.", "The highest energy at which K 3p holds most of the states is −12.94 eV, with no empty range between that and the next filled states."]}, "run_times": {"this_property": ["Our DFT code, r²SCAN+rVV10 single point with density of states (12 atoms, 108 k-points, 1,372-point k-mesh for the density of states): 1.7 min on 16 vCPUs (Intel Xeon)."]}}